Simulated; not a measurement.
{"formula": "Sc4AgZnAl2", "space_group": "R-3m", "property": "electric field gradients and quadrupole couplings", "method": {"name": "r²SCAN", "program": "dft", "known_error": "In our tests on 74 crystals, 83 quadrupole couplings of various elements lay typically 10% from the measured ones, and within 25% four times in five, though small ones can be far off."}, "notes": ["The gradients are for atoms at rest. Vzz is the tensor's principal value of largest size. A coupling is the size of eQVzz/h, for the isotope's tabulated quadrupole moment Q (Stone, IAEA, INDC(NDS)-0833, 2021). A site's number counts its element's sites in the structure's order."], "caution": "Some of these results are doubtful; see the notes after them.", "values": {"sites": {"Sc1": {"Vzz_1e21_V_per_m2": -0.32, "asymmetry": 0.0, "isotope": "45Sc", "quadrupole_coupling_size_MHz": 1.68, "highest_NQR_line_MHz": 0.36}, "Sc2": {"Vzz_1e21_V_per_m2": 0.27, "asymmetry": 0.0, "isotope": "45Sc", "quadrupole_coupling_size_MHz": 1.43, "highest_NQR_line_MHz": 0.305}, "Ag": {"Vzz_1e21_V_per_m2": 0.27, "asymmetry": 0.0}, "Zn": {"Vzz_1e21_V_per_m2": -0.16, "asymmetry": 0.0, "isotope": "67Zn", "quadrupole_coupling_size_MHz": 0.476, "highest_NQR_line_MHz": 0.143}, "Al": {"Vzz_1e21_V_per_m2": -0.04, "asymmetry": 0.0, "Vzz_axis": "along c (towards a neighbouring Sc)", "isotope": "27Al", "quadrupole_coupling_size_MHz": 0.154, "highest_NQR_line_MHz": 0.046}}}, "structure": {"cell": {"a": 4.792, "c": 23.482}, "sites": [["Sc", "6c", 0, 0, 0.1264], ["Sc", "6c", 0, 0, 0.3765], ["Ag", "3a", 0, 0, 0], ["Zn", "3b", 0, 0, 0.5], ["Al", "6c", 0, 0, 0.2506]], "relaxed_in": "r²SCAN", "starting_structure": "a calculated one from the Alexandria database"}, "ground_state": {"method": "r²SCAN", "program": "dft", "energy_above_hull_meV_per_atom": 7, "magnetic_order": "none"}, "notes_on_the_results": {"notes": ["By Löwdin's projections, Al's p orbital along the axis of Vzz holds 1.01 electrons, and the two across it 1.01 each on average. These counts move charge from anions to cations, so they compare only between sites with like neighbours, and to about 0.03 electron. In our tests an imbalance of under 0.2 electron followed the gradient poorly.", "At Sc1, Sc2, Ag and Zn, a coarser mesh of k-points may change the gradient by up to a quarter, or by 0.04 × 10²¹ V/m² where it is small."]}, "run_times": {"this_property": ["r²SCAN single point with electric field gradients, 2 runs (8 atoms): 8 s (1,323 k-points) and 16 s (2,916 k-points) on 16 vCPUs (AMD EPYC).", "r²SCAN single point (8 atoms, 784 k-points): 21 s on 4 vCPUs (AMD EPYC).", "Together these used 7.8 vCPU-minutes."]}}